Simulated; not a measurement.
{"formula": "Bi10Te3", "space_group": "R-3m", "property": "optical response and colour of a metal", "method": {"name": "r²SCAN+rVV10", "program": "dft", "known_error": "In our tests on 21 metals, its reflectance near 633 nm missed the measured one by 4 percentage points in the median, but by 19 to 28 in copper, TiN and AuAl₂, and in an earlier test by 38 in VN."}, "notes": ["The spectrum is that of independent particles, without local fields or spin–orbit coupling. The free electrons' damping isn't calculated, but taken as 0.1 eV. The transitions between bands are smeared by 0.1 eV, and their lifetimes, which would smooth peaks and dips, are left out.", "A reflectance is a flat surface's at normal incidence, and the colour is that of its mirror reflection in daylight. They and ε are means over polarisations. The film is free-standing and has that mean ε, and the sunlight is AM1.5G. The sphere is far smaller than the wavelength, and a value for a range is a mean over photon energy.", "Local fields would change ε most for light polarised perpendicular to its layers."], "caution": "Some of these results are doubtful; see the notes after them.", "structure": {"cell": {"a": 4.479, "c": 79.281}, "sites": [["Bi", "6c", 0, 0, 0.0784], ["Bi", "6c", 0, 0, 0.151], ["Bi", "6c", 0, 0, 0.2344], ["Bi", "6c", 0, 0, 0.3083], ["Bi", "6c", 0, 0, 0.4638], ["Te", "3a", 0, 0, 0], ["Te", "6c", 0, 0, 0.3795]], "relaxed_in": "r²SCAN+rVV10", "starting_structure": "a calculated one, made by putting other elements into a structure from the Materials Project or the Crystallography Open Database and relaxing it with the learned potential PET-OMat"}, "values": {"unscreened_plasma_energy_of_free_electrons_eV": null, "polarisation_of_plasmon_and_onset": "none, as they are those of the mean ε", "lowest_plasmon_eV": null, "interband_onset_eV": null, "reflectance_percent": {"450 nm": 77, "550 nm": 73, "633 nm": 67, "650 nm": 66}, "permittivity_at_633_nm": {"ε1": 4.1, "ε2": 50}, "interband_ε2": {"0.5 eV": 53, "0.75 eV": 40, "1 eV": 38, "1.25 eV": 41, "1.5 eV": 46, "2 eV": 51, "3 eV": 11, "5 eV": 2.9}, "colour_CIELAB": {"L*": 88, "a*": -3, "b*": -4, "C*": 4}, "sunlight_absorbed_by_an_opaque_piece_percent": 33, "daylight_through_a_10_nm_film_percent": 7, "width_of_hyperbolic_range_eV": 0.0, "absorption_of_a_small_sphere_in_water_um2_per_um3": {"400 to 700 nm": 7.1, "700 to 1350 nm": 2.4}, "mean_interband_ε2_from_800_to_2500_nm": 42}, "ground_state": {"method": "r²SCAN+rVV10", "program": "dft", "energy_above_hull_meV_per_atom": 6, "magnetic_order": "none"}, "notes_on_the_results": {"notes": ["In this method it is a semimetal, whose few free carriers depend on how the Fermi level is smeared. Their plasma energy comes out about 1.3 eV (1.4 across c and 0.8 along c), which is too rough to count as a value, and the plasmon gets none either.", "Up to 8 eV, the mean ε₂ of the transitions between bands has local peaks of 52 at 2.0 eV and 5.0 at 7.3 eV. It is already over 1 at 0.3 eV, the lowest energy that is looked at, so no onset is given.", "At 633 nm, by axis, ε is −5.1 + 48i across c and 23 + 56i along c. Depending on the polarisation, it reflects 68% across c and 65% along c, a contrast of 3 points.", "Between 0.5 and 5 eV, a small sphere of it in water absorbs with its most prominent peak at 4.93 eV, where its cross-section for each volume is 176 μm² per μm³ and ε is −3.4 + 2.5i for the polarisation that absorbs most. The sphere's plasmon needs ε₁ near −3.5 and a small ε₂.", "From 6.83 eV to 7.23 eV, ε₁ is negative for one polarisation and positive for another, and that is the widest of several such stretches. But to count as hyperbolic it has to be larger in size than ε₂ in both, and no such range is 0.05 eV wide. Within that stretch it comes nearest at 6.96 eV, where ε is −0.41 + 4.4i across c and 0.39 + 4.1i along c.", "The remaining notes are on the crystal's structure and ground state.", "The ground state's bands, in r²SCAN+rVV10, touch or overlap only slightly, and that functional can close a real gap."]}, "run_times": {"this_property": ["r²SCAN+rVV10 single point with independent-particle optics (13 atoms, 100 k-points, 122 empty bands): 20 min on 4 vCPUs (AMD EPYC)."]}}